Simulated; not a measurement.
{"material": "amorphous AlNdO₃ on GaN", "family": "amorphous insulators on GaN and silicon carbide", "design": {"channel": "GaN", "host": "Al", "guest": "Nd", "share": 0.5, "nitrogen": 0}, "what": "one periodic stack of amorphous AlNdO₃ and GaN(0001), with two interfaces", "formula": "Al22Ga120Nd22H18N120O75", "method": "Quenched from the melt with the learned potential PET-MAD, and partly relaxed in r²SCAN (our DFT code) with the channel's inner planes held. The barriers use this stack's line-up, HSE06 edges for the channel, and dielectric-dependent PBE0 edges for the vibrating glass. The channel is two mirrored halves, whose backs are capped with hydrogen and face each other across a gap.", "check_against_measurements": {"summary": "Barriers for holes were compared with 18 photoemission values from three groups, mostly of simple oxides on GaN. A change of insulator within one group's values was 0.63 eV off, against 1.03 eV for predicting no change, but among the metal oxides alone it was hardly better than predicting no change. Barriers for electrons failed the same check (1.6 eV off, no better than no change), and oxynitrides, the interface's own dipole and the other properties are unchecked.", "properties": {"barrier for holes": {"bar": "missed, with an error in a change of 0.63 eV, where 0.5 was allowed and predicting no change gives 1.03", "least_change_taken_as_resolved": "0.65 eV"}}, "failed": {"barrier for electrons": "an error in a change of 1.63 eV, against a bar of 0.50 and 1.60 for predicting no change"}}, "known_limit": "Against 12 measured cases on GaN and SiC, ten of this method's conduction edges were within about 0.8 eV, as often high as low. MgO's was about 3 eV too low, and that of an oxide of Al and Ti 1.5 eV too high. So a change in the barrier for electrons between insulators was no better than predicting none. Where our DFT code holds a lanthanide's 4f shell in the core, it uses pslibrary's PAW files with an added f projector. That projector was set by agreement with VASP, so a repeat in VASP isn't wholly independent.", "caveats": ["The learned potential treated Nd as La. DFT has Nd with its 4f shell in the core, so the edges leave out any 4f levels.", "By our own rule, a cell is partly crystallised if its cations' strongest Bragg peak is over half a perfect crystal's. Glassy ones have 0.15 to 0.4 of it, and some lie between.", "The hybrid's gaps of these glasses can miss those of real films by about 2 eV either way. Silica's is 9.9 eV against a measured 8.9 (Afanas'ev and Stesmans, 2000), and MgO's barriers on GaN are 2.3 eV for holes and 0.1 for electrons, against a measured 1.2 and 2.8 (Supardan and colleagues, 2019)."], "against_photoemission": "This very pair wasn't compared. In the check's Al₂O₃ on GaN, the insulator's conduction edge over the channel's valence edge is 0.13 eV above the median of 3 series of measurements (whose values span 0.8 eV), and the barrier for holes is within 0.1 eV of the median of 2 series of measurements (whose values span 0.8 eV). In the check's Al₀.₆₄Ti₀.₃₆O₁.₆₈ on GaN, the insulator's conduction edge over the channel's valence edge is 1.55 eV above one group's measured value, and the barrier for holes is 0.66 eV above one group's measured value. This design may miss by another amount.", "quench_ps": 13.8, "partly_crystallised": false, "strongest_bragg_peak_of_the_cations": 0.179, "barriers_ev": {"electrons": 2.271, "holes": 0.66}, "r2scan_gap_at_one_k_point_ev": 2.184, "largest_force_left_ev_angstrom": 0.341, "structure_from_learned_potential": {"lattice_angstrom": [[9.567, 5.524, 0.0], [-9.567, 5.524, 0.0], [0.0, 0.0, 46.91]], "sites_fractional": [["Ga", 0.9974, 0.494, 0.5988], ["Ga", 0.1631, 0.8269, 0.5987], ["Ga", 0.9981, 0.9957, 0.591], ["Ga", 0.1593, 0.3259, 0.5998], ["Ga", 0.3293, 0.6622, 0.5905], ["Ga", 0.3326, 0.163, 0.6002], ["Ga", 0.4925, 0.4915, 0.5971], ["Ga", 0.6625, 0.822, 0.5997], ["Ga", 0.4933, 0.9944, 0.5978], ["Ga", 0.6636, 0.3263, 0.5974], ["Ga", 0.8229, 0.6566, 0.5997], ["Ga", 0.8223, 0.1551, 0.5969], ["N", 0.1623, 0.6613, 0.5835], ["N", 0.3278, 0.9945, 0.5846], ["N", 0.1654, 0.1633, 0.5845], ["N", 0.3254, 0.4925, 0.5845], ["N", 0.4991, 0.8285, 0.5843], ["N", 0.4948, 0.3263, 0.5837], ["N", 0.6609, 0.6599, 0.5843], ["N", 0.8276, 0.9901, 0.5841], ["N", 0.6595, 0.1585, 0.5835], ["N", 0.8334, 0.4978, 0.5845], ["N", 0.9928, 0.8247, 0.5855], ["N", 0.9924, 0.3236, 0.585], ["Ga", 0.1644, 0.6659, 0.5418], ["Ga", 0.3329, 0.0002, 0.5432], ["Ga", 0.1689, 0.1681, 0.5424], ["Ga", 0.3326, 0.4974, 0.542], ["Ga", 0.5018, 0.8347, 0.5421], ["Ga", 0.4995, 0.3319, 0.5427], ["Ga", 0.6665, 0.666, 0.5429], ["Ga", 0.8314, 0.999, 0.5419], ["Ga", 0.6657, 0.1664, 0.5423], ["Ga", 0.8333, 0.4998, 0.5431], ["Ga", 0.9988, 0.8302, 0.5424], ["Ga", 0.9993, 0.3325, 0.5432], ["N", 0.0, 0.5, 0.5291], ["N", 0.1667, 0.8333, 0.5291], ["N", 0.0, 0.0, 0.5291], ["N", 0.1667, 0.3333, 0.5291], ["N", 0.3333, 0.6667, 0.5291], ["N", 0.3333, 0.1667, 0.5291], ["N", 0.5, 0.5, 0.5291], ["N", 0.6667, 0.8333, 0.5291], ["N", 0.5, 0.0, 0.5291], ["N", 0.6667, 0.3333, 0.5291], ["N", 0.8333, 0.6667, 0.5291], ["N", 0.8333, 0.1667, 0.5291], ["Ga", 0.0, 0.5, 0.4874], ["Ga", 0.1667, 0.8333, 0.4874], ["Ga", 0.0, 0.0, 0.4874], ["Ga", 0.1667, 0.3333, 0.4874], ["Ga", 0.3333, 0.6667, 0.4874], ["Ga", 0.3333, 0.1667, 0.4874], ["Ga", 0.5, 0.5, 0.4874], ["Ga", 0.6667, 0.8333, 0.4874], ["Ga", 0.5, 0.0, 0.4874], ["Ga", 0.6667, 0.3333, 0.4874], ["Ga", 0.8333, 0.6667, 0.4874], ["Ga", 0.8333, 0.1667, 0.4874], ["N", 0.1667, 0.6667, 0.4737], ["N", 0.3333, 1.0, 0.4737], ["N", 0.1667, 0.1667, 0.4737], ["N", 0.3333, 0.5, 0.4737], ["N", 0.5, 0.8333, 0.4737], ["N", 0.5, 0.3333, 0.4737], ["N", 0.6667, 0.6667, 0.4737], ["N", 0.8333, 1.0, 0.4737], ["N", 0.6667, 0.1667, 0.4737], ["N", 0.8333, 0.5, 0.4737], ["N", 0.0, 0.8333, 0.4737], ["N", 1.0, 0.3333, 0.4737], ["Ga", 0.1667, 0.6667, 0.432], ["Ga", 0.3333, 1.0, 0.432], ["Ga", 0.1667, 0.1667, 0.432], ["Ga", 0.3333, 0.5, 0.432], ["Ga", 0.5, 0.8333, 0.432], ["Ga", 0.5, 0.3333, 0.432], ["Ga", 0.6667, 0.6667, 0.432], ["Ga", 0.8333, 1.0, 0.432], ["Ga", 0.6667, 0.1667, 0.432], ["Ga", 0.8333, 0.5, 0.432], ["Ga", 0.0, 0.8333, 0.432], ["Ga", 1.0, 0.3333, 0.432], ["N", 0.0, 0.5, 0.4184], ["N", 0.1667, 0.8333, 0.4184], ["N", 0.0, 0.0, 0.4184], ["N", 0.1667, 0.3333, 0.4184], ["N", 0.3333, 0.6667, 0.4184], ["N", 0.3333, 0.1667, 0.4184], ["N", 0.5, 0.5, 0.4184], ["N", 0.6667, 0.8333, 0.4184], ["N", 0.5, 0.0, 0.4184], ["N", 0.6667, 0.3333, 0.4184], ["N", 0.8333, 0.6667, 0.4184], ["N", 0.8333, 0.1667, 0.4184], ["Ga", 0.0, 0.5, 0.3767], ["Ga", 0.1667, 0.8333, 0.3767], ["Ga", 0.0, 0.0, 0.3767], ["Ga", 0.1667, 0.3333, 0.3767], ["Ga", 0.3333, 0.6667, 0.3767], ["Ga", 0.3333, 0.1667, 0.3767], ["Ga", 0.5, 0.5, 0.3767], ["Ga", 0.6667, 0.8333, 0.3767], ["Ga", 0.5, 0.0, 0.3767], ["Ga", 0.6667, 0.3333, 0.3767], ["Ga", 0.8333, 0.6667, 0.3767], ["Ga", 0.8333, 0.1667, 0.3767], ["N", 0.1667, 0.6667, 0.363], ["N", 0.3333, 1.0, 0.363], ["N", 0.1667, 0.1667, 0.363], ["N", 0.3333, 0.5, 0.363], ["N", 0.5, 0.8333, 0.363], ["N", 0.5, 0.3333, 0.363], ["N", 0.6667, 0.6667, 0.363], ["N", 0.8333, 1.0, 0.363], ["N", 0.6667, 0.1667, 0.363], ["N", 0.8333, 0.5, 0.363], ["N", 0.0, 0.8333, 0.363], ["N", 1.0, 0.3333, 0.363], ["H", 0.3333, 1.0, 0.3413], ["H", 0.1667, 0.1667, 0.3413], ["H", 0.3333, 0.5, 0.3413], ["H", 0.5, 0.8333, 0.3413], ["H", 0.6667, 0.6667, 0.3413], ["H", 0.6667, 0.1667, 0.3413], ["H", 0.8333, 0.5, 0.3413], ["H", 0.0, 0.8333, 0.3413], ["H", 1.0, 0.3333, 0.3413], ["Ga", 0.003, 0.4997, 0.9978], ["Ga", 0.1666, 0.8339, 0.0011], ["Ga", 0.9933, 0.9976, 0.9982], ["Ga", 0.1633, 0.3285, 0.9975], ["Ga", 0.3316, 0.6672, 0.0013], ["Ga", 0.3424, 0.1704, 0.9997], ["Ga", 0.4988, 0.5028, 0.0015], ["Ga", 0.6704, 0.8406, 0.0032], ["Ga", 0.4983, 0.0026, 0.0018], ["Ga", 0.6657, 0.3404, 0.9989], ["Ga", 0.8353, 0.6682, 0.0055], ["Ga", 0.834, 0.1721, 0.0029], ["N", 0.1656, 0.6657, 0.0138], ["N", 0.3331, 0.0004, 0.0145], ["N", 0.1674, 0.1626, 0.012], ["N", 0.3299, 0.4989, 0.0128], ["N", 0.4993, 0.835, 0.0146], ["N", 0.502, 0.34, 0.0144], ["N", 0.669, 0.6709, 0.0142], ["N", 0.8353, 0.0046, 0.0151], ["N", 0.6628, 0.1725, 0.0136], ["N", 0.8366, 0.5016, 0.0131], ["N", 0.0002, 0.835, 0.0137], ["N", 0.0028, 0.3363, 0.0138], ["Ga", 0.166, 0.6659, 0.0554], ["Ga", 0.3334, 0.0005, 0.0558], ["Ga", 0.1669, 0.1663, 0.0542], ["Ga", 0.3318, 0.4989, 0.0552], ["Ga", 0.4992, 0.8335, 0.0562], ["Ga", 0.5002, 0.3335, 0.0557], ["Ga", 0.6662, 0.6668, 0.0565], ["Ga", 0.8348, 0.001, 0.0562], ["Ga", 0.6659, 0.1676, 0.0556], ["Ga", 0.8341, 0.4986, 0.0556], ["Ga", 0.0014, 0.8353, 0.056], ["Ga", 0.0017, 0.3346, 0.0552], ["N", 0.0, 0.5, 0.069], ["N", 0.1667, 0.8333, 0.069], ["N", 0.0, 0.0, 0.069], ["N", 0.1667, 0.3333, 0.069], ["N", 0.3333, 0.6667, 0.069], ["N", 0.3333, 0.1667, 0.069], ["N", 0.5, 0.5, 0.069], ["N", 0.6667, 0.8333, 0.069], ["N", 0.5, 0.0, 0.069], ["N", 0.6667, 0.3333, 0.069], ["N", 0.8333, 0.6667, 0.069], ["N", 0.8333, 0.1667, 0.069], ["Ga", 0.0, 0.5, 0.1107], ["Ga", 0.1667, 0.8333, 0.1107], ["Ga", 0.0, 0.0, 0.1107], ["Ga", 0.1667, 0.3333, 0.1107], ["Ga", 0.3333, 0.6667, 0.1107], ["Ga", 0.3333, 0.1667, 0.1107], ["Ga", 0.5, 0.5, 0.1107], ["Ga", 0.6667, 0.8333, 0.1107], ["Ga", 0.5, 0.0, 0.1107], ["Ga", 0.6667, 0.3333, 0.1107], ["Ga", 0.8333, 0.6667, 0.1107], ["Ga", 0.8333, 0.1667, 0.1107], ["N", 0.1667, 0.6667, 0.1244], ["N", 0.3333, 1.0, 0.1244], ["N", 0.1667, 0.1667, 0.1244], ["N", 0.3333, 0.5, 0.1244], ["N", 0.5, 0.8333, 0.1244], ["N", 0.5, 0.3333, 0.1244], ["N", 0.6667, 0.6667, 0.1244], ["N", 0.8333, 1.0, 0.1244], ["N", 0.6667, 0.1667, 0.1244], ["N", 0.8333, 0.5, 0.1244], ["N", 0.0, 0.8333, 0.1244], ["N", 1.0, 0.3333, 0.1244], ["Ga", 0.1667, 0.6667, 0.1661], ["Ga", 0.3333, 1.0, 0.1661], ["Ga", 0.1667, 0.1667, 0.1661], ["Ga", 0.3333, 0.5, 0.1661], ["Ga", 0.5, 0.8333, 0.1661], ["Ga", 0.5, 0.3333, 0.1661], ["Ga", 0.6667, 0.6667, 0.1661], ["Ga", 0.8333, 1.0, 0.1661], ["Ga", 0.6667, 0.1667, 0.1661], ["Ga", 0.8333, 0.5, 0.1661], ["Ga", 0.0, 0.8333, 0.1661], ["Ga", 1.0, 0.3333, 0.1661], ["N", 0.0, 0.5, 0.1797], ["N", 0.1667, 0.8333, 0.1797], ["N", 0.0, 0.0, 0.1797], ["N", 0.1667, 0.3333, 0.1797], ["N", 0.3333, 0.6667, 0.1797], ["N", 0.3333, 0.1667, 0.1797], ["N", 0.5, 0.5, 0.1797], ["N", 0.6667, 0.8333, 0.1797], ["N", 0.5, 0.0, 0.1797], ["N", 0.6667, 0.3333, 0.1797], ["N", 0.8333, 0.6667, 0.1797], ["N", 0.8333, 0.1667, 0.1797], ["Ga", 0.0, 0.5, 0.2215], ["Ga", 0.1667, 0.8333, 0.2215], ["Ga", 0.0, 0.0, 0.2215], ["Ga", 0.1667, 0.3333, 0.2215], ["Ga", 0.3333, 0.6667, 0.2215], ["Ga", 0.3333, 0.1667, 0.2215], ["Ga", 0.5, 0.5, 0.2215], ["Ga", 0.6667, 0.8333, 0.2215], ["Ga", 0.5, 0.0, 0.2215], ["Ga", 0.6667, 0.3333, 0.2215], ["Ga", 0.8333, 0.6667, 0.2215], ["Ga", 0.8333, 0.1667, 0.2215], ["N", 0.1667, 0.6667, 0.2351], ["N", 0.3333, 1.0, 0.2351], ["N", 0.1667, 0.1667, 0.2351], ["N", 0.3333, 0.5, 0.2351], ["N", 0.5, 0.8333, 0.2351], ["N", 0.5, 0.3333, 0.2351], ["N", 0.6667, 0.6667, 0.2351], ["N", 0.8333, 1.0, 0.2351], ["N", 0.6667, 0.1667, 0.2351], ["N", 0.8333, 0.5, 0.2351], ["N", 0.0, 0.8333, 0.2351], ["N", 1.0, 0.3333, 0.2351], ["H", 0.3333, 1.0, 0.2569], ["H", 0.1667, 0.1667, 0.2569], ["H", 0.3333, 0.5, 0.2569], ["H", 0.5, 0.8333, 0.2569], ["H", 0.6667, 0.6667, 0.2569], ["H", 0.6667, 0.1667, 0.2569], ["H", 0.8333, 0.5, 0.2569], ["H", 0.0, 0.8333, 0.2569], ["H", 1.0, 0.3333, 0.2569], ["O", 0.3226, 0.1516, 0.6388], ["Nd", 0.6209, 0.4216, 0.8016], ["O", 0.5596, 0.1736, 0.7861], ["Al", 0.6352, 0.4668, 0.6478], ["O", 0.3655, 0.3409, 0.8102], ["O", 0.843, 0.5153, 0.7793], ["Nd", 0.9755, 0.638, 0.6679], ["Al", 0.3285, 0.8344, 0.948], ["O", 0.0969, 0.9113, 0.7369], ["Al", 0.0907, 0.9841, 0.771], ["Nd", 0.9548, 0.2926, 0.6629], ["O", 0.6566, 0.8513, 0.963], ["Al", 0.6689, 0.0093, 0.9501], ["Al", 0.6963, 0.792, 0.8499], ["O", 0.1476, 0.2995, 0.9593], ["O", 0.6408, 0.3969, 0.8549], ["O", 0.1828, 0.3924, 0.7737], ["Al", 0.5133, 0.6922, 0.9487], ["Nd", 0.033, 0.4959, 0.7921], ["Nd", 0.2394, 0.2412, 0.8623], ["O", 0.4011, 0.5335, 0.7018], ["O", 0.3314, 0.1031, 0.9005], ["O", 0.5506, 0.1404, 0.6984], ["Al", 0.0972, 0.7552, 0.7294], ["O", 0.9489, 0.0147, 0.7751], ["Al", 0.6748, 0.0338, 0.8795], ["O", 0.2416, 0.8969, 0.8545], ["O", 0.4267, 0.4847, 0.8653], ["O", 0.7864, 0.6339, 0.6394], ["Nd", 0.5554, 0.2137, 0.9231], ["O", 0.6707, 0.34, 0.6355], ["Nd", 0.3752, 0.6887, 0.8826], ["O", 0.3853, 0.1763, 0.9618], ["Al", 0.8479, 0.4774, 0.7418], ["O", 0.1107, 0.504, 0.8963], ["O", 0.1859, 0.7505, 0.6976], ["O", 0.4448, 0.4101, 0.7529], ["O", 0.9958, 0.8611, 0.6797], ["O", 0.8444, 0.3905, 0.6874], ["O", 0.9342, 0.023, 0.7103], ["O", 0.4904, 0.9698, 0.6369], ["O", 0.4412, 0.9356, 0.738], ["O", 0.5262, 0.5499, 0.9624], ["O", 0.8073, 0.6608, 0.9393], ["Nd", 0.9772, 0.2062, 0.7432], ["Nd", 0.9814, 0.2952, 0.9265], ["Al", 0.3639, 0.7876, 0.7605], ["O", 0.673, 0.3517, 0.7343], ["Nd", 0.3871, 0.5751, 0.8129], ["O", 0.8046, 0.3823, 0.903], ["Nd", 0.838, 0.8576, 0.9139], ["O", 0.4903, 0.477, 0.6357], ["Al", 0.6444, 0.5117, 0.943], ["O", 0.8164, 0.8501, 0.8222], ["O", 0.2281, 0.1533, 0.7635], ["O", 0.8053, 0.1583, 0.9648], ["O", 0.5655, 0.4294, 0.911], ["O", 0.8736, 0.253, 0.7902], ["O", 0.3694, 0.784, 0.7971], ["O", 0.5278, 0.7575, 0.8428], ["Al", 0.4953, 0.5704, 0.7337], ["Nd", 0.2105, 0.5505, 0.7174], ["O", 0.0809, 0.0567, 0.8392], ["O", 0.1813, 0.6985, 0.7538], ["Nd", 0.7155, 0.8275, 0.7756], ["O", 0.421, 0.6661, 0.7519], ["O", 0.7329, 0.1836, 0.8582], ["O", 0.665, 0.9923, 0.8003], ["O", 0.7262, 0.6795, 0.8723], ["Al", 0.588, 0.5016, 0.8759], ["O", 0.9782, 0.4262, 0.7431], ["Nd", 0.1767, 0.1086, 0.9382], ["O", 0.361, 0.6966, 0.9605], ["Nd", 0.4312, 0.1688, 0.7415], ["O", 0.1113, 0.3278, 0.7004], ["O", 0.7217, 0.0937, 0.7434], ["O", 0.1157, 0.8801, 0.7947], ["Nd", 0.9042, 0.1067, 0.8262], ["O", 0.7707, 0.9507, 0.8707], ["O", 0.557, 0.7252, 0.9138], ["Al", 0.5943, 0.0227, 0.7162], ["O", 0.9246, 0.6309, 0.7216], ["O", 0.787, 0.1145, 0.6354], ["O", 0.0763, 0.311, 0.8487], ["O", 0.4978, 0.9839, 0.9592], ["O", 0.2535, 0.1162, 0.6994], ["Nd", 0.9945, 0.6211, 0.9221], ["O", 0.2773, 0.8116, 0.9126], ["Al", 0.2949, 0.3226, 0.7759], ["Nd", 0.3148, 0.9765, 0.6666], ["O", 0.2225, 0.5947, 0.8415], ["O", 0.6703, 0.7042, 0.7304], ["O", 0.1545, 0.3141, 0.6382], ["O", 0.6604, 0.8305, 0.6388], ["O", 0.0551, 0.8571, 0.9009], ["Al", 0.6376, 0.9699, 0.6503], ["O", 0.5925, 0.4205, 0.6834], ["O", 0.1828, 0.8315, 0.9626], ["O", 0.0061, 0.4947, 0.9591], ["O", 0.0204, 0.495, 0.6372], ["O", 0.9618, 0.9646, 0.9599], ["Al", 0.2384, 0.9237, 0.8908], ["O", 0.1564, 0.8093, 0.6367], ["O", 0.0722, 0.1679, 0.9037], ["O", 0.7112, 0.0705, 0.9158], ["O", 0.6659, 0.3826, 0.9609], ["O", 0.643, 0.953, 0.6877], ["O", 0.4957, 0.9419, 0.8753], ["Al", 0.6705, 0.3261, 0.6964], ["Nd", 0.3193, 0.3311, 0.6721], ["Al", 0.074, 0.9927, 0.7054], ["O", 0.6064, 0.615, 0.7984], ["Al", 0.6983, 0.1382, 0.7792], ["O", 0.9307, 0.4702, 0.8461], ["Nd", 0.018, 0.829, 0.8361], ["Al", 0.7757, 0.3589, 0.8654], ["Nd", 0.7611, 0.8064, 0.6869], ["Nd", 0.4503, 0.9609, 0.8268], ["Al", 0.0778, 0.4637, 0.8595]]}, "structure_after_r2scan": {"lattice_angstrom": [[9.567, 5.524, 0.0], [-9.567, 5.524, 0.0], [0.0, 0.0, 46.91]], "sites_fractional": [["Ga", 0.9991, 0.4965, 0.5994], ["Ga", 0.1664, 0.8298, 0.5999], ["Ga", 0.9998, 0.9971, 0.5921], ["Ga", 0.1618, 0.3279, 0.6004], ["Ga", 0.3306, 0.6637, 0.5917], ["Ga", 0.3343, 0.1648, 0.6009], ["Ga", 0.4946, 0.4929, 0.598], ["Ga", 0.6656, 0.8247, 0.6011], ["Ga", 0.4962, 0.9964, 0.5991], ["Ga", 0.6642, 0.3276, 0.5974], ["Ga", 0.8252, 0.6567, 0.6009], ["Ga", 0.8255, 0.1586, 0.5982], ["N", 0.1643, 0.6639, 0.5838], ["N", 0.3311, 0.9964, 0.5851], ["N", 0.1667, 0.1646, 0.5847], ["N", 0.3281, 0.4947, 0.5847], ["N", 0.5012, 0.83, 0.585], ["N", 0.4955, 0.3281, 0.5836], ["N", 0.6637, 0.6622, 0.5852], ["N", 0.8298, 0.993, 0.5847], ["N", 0.662, 0.1595, 0.5839], ["N", 0.8346, 0.4988, 0.5845], ["N", 0.9948, 0.8259, 0.5861], ["N", 0.9947, 0.3261, 0.5853], ["Ga", 0.1647, 0.6662, 0.5424], ["Ga", 0.3335, 0.0004, 0.5438], ["Ga", 0.169, 0.1683, 0.5429], ["Ga", 0.3329, 0.4978, 0.5425], ["Ga", 0.502, 0.8349, 0.5428], ["Ga", 0.4993, 0.3321, 0.543], ["Ga", 0.6668, 0.6664, 0.5437], ["Ga", 0.8315, 0.9993, 0.5426], ["Ga", 0.6659, 0.1662, 0.5429], ["Ga", 0.8335, 0.5, 0.5434], ["Ga", 0.9989, 0.8301, 0.5431], ["Ga", 0.9993, 0.3326, 0.5437], ["N", 0.0, 0.5, 0.5291], ["N", 0.1667, 0.8333, 0.5291], ["N", 0.0, 0.0, 0.5291], ["N", 0.1667, 0.3333, 0.5291], ["N", 0.3333, 0.6667, 0.5291], ["N", 0.3333, 0.1667, 0.5291], ["N", 0.5, 0.5, 0.5291], ["N", 0.6667, 0.8333, 0.5291], ["N", 0.5, 0.0, 0.5291], ["N", 0.6667, 0.3333, 0.5291], ["N", 0.8333, 0.6667, 0.5291], ["N", 0.8333, 0.1667, 0.5291], ["Ga", 0.0, 0.5, 0.4874], ["Ga", 0.1667, 0.8333, 0.4874], ["Ga", 0.0, 0.0, 0.4874], ["Ga", 0.1667, 0.3333, 0.4874], ["Ga", 0.3333, 0.6667, 0.4874], ["Ga", 0.3333, 0.1667, 0.4874], ["Ga", 0.5, 0.5, 0.4874], ["Ga", 0.6667, 0.8333, 0.4874], ["Ga", 0.5, 0.0, 0.4874], ["Ga", 0.6667, 0.3333, 0.4874], ["Ga", 0.8333, 0.6667, 0.4874], ["Ga", 0.8333, 0.1667, 0.4874], ["N", 0.1667, 0.6667, 0.4737], ["N", 0.3333, 1.0, 0.4737], ["N", 0.1667, 0.1667, 0.4737], ["N", 0.3333, 0.5, 0.4737], ["N", 0.5, 0.8333, 0.4737], ["N", 0.5, 0.3333, 0.4737], ["N", 0.6667, 0.6667, 0.4737], ["N", 0.8333, 1.0, 0.4737], ["N", 0.6667, 0.1667, 0.4737], ["N", 0.8333, 0.5, 0.4737], ["N", 0.0, 0.8333, 0.4737], ["N", 1.0, 0.3333, 0.4737], ["Ga", 0.1667, 0.6667, 0.432], ["Ga", 0.3333, 1.0, 0.432], ["Ga", 0.1667, 0.1667, 0.432], ["Ga", 0.3333, 0.5, 0.432], ["Ga", 0.5, 0.8333, 0.432], ["Ga", 0.5, 0.3333, 0.432], ["Ga", 0.6667, 0.6667, 0.432], ["Ga", 0.8333, 1.0, 0.432], ["Ga", 0.6667, 0.1667, 0.432], ["Ga", 0.8333, 0.5, 0.432], ["Ga", 0.0, 0.8333, 0.432], ["Ga", 1.0, 0.3333, 0.432], ["N", 0.0, 0.5, 0.4184], ["N", 0.1667, 0.8333, 0.4184], ["N", 0.0, 0.0, 0.4184], ["N", 0.1667, 0.3333, 0.4184], ["N", 0.3333, 0.6667, 0.4184], ["N", 0.3333, 0.1667, 0.4184], ["N", 0.5, 0.5, 0.4184], ["N", 0.6667, 0.8333, 0.4184], ["N", 0.5, 0.0, 0.4184], ["N", 0.6667, 0.3333, 0.4184], ["N", 0.8333, 0.6667, 0.4184], ["N", 0.8333, 0.1667, 0.4184], ["Ga", 0.0, 0.5, 0.3767], ["Ga", 0.1667, 0.8333, 0.3767], ["Ga", 0.0, 0.0, 0.3767], ["Ga", 0.1667, 0.3333, 0.3767], ["Ga", 0.3333, 0.6667, 0.3767], ["Ga", 0.3333, 0.1667, 0.3767], ["Ga", 0.5, 0.5, 0.3767], ["Ga", 0.6667, 0.8333, 0.3767], ["Ga", 0.5, 0.0, 0.3767], ["Ga", 0.6667, 0.3333, 0.3767], ["Ga", 0.8333, 0.6667, 0.3767], ["Ga", 0.8333, 0.1667, 0.3767], ["N", 0.1667, 0.6667, 0.363], ["N", 0.3333, 1.0, 0.363], ["N", 0.1667, 0.1667, 0.363], ["N", 0.3333, 0.5, 0.363], ["N", 0.5, 0.8333, 0.363], ["N", 0.5, 0.3333, 0.363], ["N", 0.6667, 0.6667, 0.363], ["N", 0.8333, 1.0, 0.363], ["N", 0.6667, 0.1667, 0.363], ["N", 0.8333, 0.5, 0.363], ["N", 0.0, 0.8333, 0.363], ["N", 1.0, 0.3333, 0.363], ["H", 0.3333, 1.0, 0.3413], ["H", 0.1667, 0.1667, 0.3413], ["H", 0.3333, 0.5, 0.3413], ["H", 0.5, 0.8333, 0.3413], ["H", 0.6667, 0.6667, 0.3413], ["H", 0.6667, 0.1667, 0.3413], ["H", 0.8333, 0.5, 0.3413], ["H", 0.0, 0.8333, 0.3413], ["H", 1.0, 0.3333, 0.3413], ["Ga", 0.0041, 0.503, 0.9976], ["Ga", 0.1671, 0.8354, 0.0008], ["Ga", 0.9976, 0.0007, 0.9973], ["Ga", 0.1654, 0.3332, 0.9974], ["Ga", 0.3339, 0.6708, 0.0007], ["Ga", 0.3433, 0.1728, 0.9986], ["Ga", 0.5019, 0.5069, 0.0016], ["Ga", 0.6739, 0.8438, 0.0029], ["Ga", 0.5013, 0.0059, 0.0024], ["Ga", 0.6695, 0.3423, 0.9997], ["Ga", 0.8374, 0.6722, 0.9959], ["Ga", 0.8398, 0.1754, 0.0027], ["N", 0.1686, 0.6685, 0.0139], ["N", 0.335, 0.0035, 0.0141], ["N", 0.1697, 0.1664, 0.0117], ["N", 0.3327, 0.5031, 0.0127], ["N", 0.5021, 0.8379, 0.0145], ["N", 0.5031, 0.3414, 0.0142], ["N", 0.6735, 0.6744, 0.0133], ["N", 0.8393, 0.0068, 0.0149], ["N", 0.6673, 0.1739, 0.0138], ["N", 0.8388, 0.5078, 0.0123], ["N", 0.9992, 0.8349, 0.0122], ["N", 0.0058, 0.3406, 0.0141], ["Ga", 0.1663, 0.6661, 0.0552], ["Ga", 0.333, 0.0007, 0.0555], ["Ga", 0.1668, 0.1663, 0.0539], ["Ga", 0.3322, 0.4996, 0.0549], ["Ga", 0.4997, 0.8335, 0.056], ["Ga", 0.5, 0.3336, 0.0554], ["Ga", 0.669, 0.6675, 0.0552], ["Ga", 0.8354, 0.0012, 0.0559], ["Ga", 0.6667, 0.1682, 0.0556], ["Ga", 0.8349, 0.5021, 0.0542], ["Ga", 0.9987, 0.8331, 0.0544], ["Ga", 0.002, 0.3356, 0.0552], ["N", 0.0, 0.5, 0.069], ["N", 0.1667, 0.8333, 0.069], ["N", 0.0, 0.0, 0.069], ["N", 0.1667, 0.3333, 0.069], ["N", 0.3333, 0.6667, 0.069], ["N", 0.3333, 0.1667, 0.069], ["N", 0.5, 0.5, 0.069], ["N", 0.6667, 0.8333, 0.069], ["N", 0.5, 0.0, 0.069], ["N", 0.6667, 0.3333, 0.069], ["N", 0.8333, 0.6667, 0.069], ["N", 0.8333, 0.1667, 0.069], ["Ga", 0.0, 0.5, 0.1107], ["Ga", 0.1667, 0.8333, 0.1107], ["Ga", 0.0, 0.0, 0.1107], ["Ga", 0.1667, 0.3333, 0.1107], ["Ga", 0.3333, 0.6667, 0.1107], ["Ga", 0.3333, 0.1667, 0.1107], ["Ga", 0.5, 0.5, 0.1107], ["Ga", 0.6667, 0.8333, 0.1107], ["Ga", 0.5, 0.0, 0.1107], ["Ga", 0.6667, 0.3333, 0.1107], ["Ga", 0.8333, 0.6667, 0.1107], ["Ga", 0.8333, 0.1667, 0.1107], ["N", 0.1667, 0.6667, 0.1244], ["N", 0.3333, 1.0, 0.1244], ["N", 0.1667, 0.1667, 0.1244], ["N", 0.3333, 0.5, 0.1244], ["N", 0.5, 0.8333, 0.1244], ["N", 0.5, 0.3333, 0.1244], ["N", 0.6667, 0.6667, 0.1244], ["N", 0.8333, 1.0, 0.1244], ["N", 0.6667, 0.1667, 0.1244], ["N", 0.8333, 0.5, 0.1244], ["N", 0.0, 0.8333, 0.1244], ["N", 1.0, 0.3333, 0.1244], ["Ga", 0.1667, 0.6667, 0.1661], ["Ga", 0.3333, 1.0, 0.1661], ["Ga", 0.1667, 0.1667, 0.1661], ["Ga", 0.3333, 0.5, 0.1661], ["Ga", 0.5, 0.8333, 0.1661], ["Ga", 0.5, 0.3333, 0.1661], ["Ga", 0.6667, 0.6667, 0.1661], ["Ga", 0.8333, 1.0, 0.1661], ["Ga", 0.6667, 0.1667, 0.1661], ["Ga", 0.8333, 0.5, 0.1661], ["Ga", 0.0, 0.8333, 0.1661], ["Ga", 1.0, 0.3333, 0.1661], ["N", 0.0, 0.5, 0.1797], ["N", 0.1667, 0.8333, 0.1797], ["N", 0.0, 0.0, 0.1797], ["N", 0.1667, 0.3333, 0.1797], ["N", 0.3333, 0.6667, 0.1797], ["N", 0.3333, 0.1667, 0.1797], ["N", 0.5, 0.5, 0.1797], ["N", 0.6667, 0.8333, 0.1797], ["N", 0.5, 0.0, 0.1797], ["N", 0.6667, 0.3333, 0.1797], ["N", 0.8333, 0.6667, 0.1797], ["N", 0.8333, 0.1667, 0.1797], ["Ga", 0.0, 0.5, 0.2215], ["Ga", 0.1667, 0.8333, 0.2215], ["Ga", 0.0, 0.0, 0.2215], ["Ga", 0.1667, 0.3333, 0.2215], ["Ga", 0.3333, 0.6667, 0.2215], ["Ga", 0.3333, 0.1667, 0.2215], ["Ga", 0.5, 0.5, 0.2215], ["Ga", 0.6667, 0.8333, 0.2215], ["Ga", 0.5, 0.0, 0.2215], ["Ga", 0.6667, 0.3333, 0.2215], ["Ga", 0.8333, 0.6667, 0.2215], ["Ga", 0.8333, 0.1667, 0.2215], ["N", 0.1667, 0.6667, 0.2351], ["N", 0.3333, 1.0, 0.2351], ["N", 0.1667, 0.1667, 0.2351], ["N", 0.3333, 0.5, 0.2351], ["N", 0.5, 0.8333, 0.2351], ["N", 0.5, 0.3333, 0.2351], ["N", 0.6667, 0.6667, 0.2351], ["N", 0.8333, 1.0, 0.2351], ["N", 0.6667, 0.1667, 0.2351], ["N", 0.8333, 0.5, 0.2351], ["N", 0.0, 0.8333, 0.2351], ["N", 1.0, 0.3333, 0.2351], ["H", 0.3333, 1.0, 0.2569], ["H", 0.1667, 0.1667, 0.2569], ["H", 0.3333, 0.5, 0.2569], ["H", 0.5, 0.8333, 0.2569], ["H", 0.6667, 0.6667, 0.2569], ["H", 0.6667, 0.1667, 0.2569], ["H", 0.8333, 0.5, 0.2569], ["H", 0.0, 0.8333, 0.2569], ["H", 1.0, 0.3333, 0.2569], ["O", 0.3217, 0.1533, 0.6392], ["Nd", 0.63, 0.4389, 0.8012], ["O", 0.5681, 0.1863, 0.7875], ["Al", 0.6365, 0.4657, 0.6489], ["O", 0.3747, 0.3585, 0.8122], ["O", 0.8492, 0.5176, 0.7803], ["Nd", 0.9872, 0.6498, 0.6698], ["Al", 0.3387, 0.8486, 0.9484], ["O", 0.1124, 0.9223, 0.7376], ["Al", 0.1011, 0.9956, 0.7716], ["Nd", 0.9659, 0.3084, 0.6637], ["O", 0.6642, 0.8654, 0.9624], ["Al", 0.6765, 0.0269, 0.9502], ["Al", 0.715, 0.8169, 0.8535], ["O", 0.1511, 0.3133, 0.9592], ["O", 0.6687, 0.4223, 0.8545], ["O", 0.1948, 0.4031, 0.7718], ["Al", 0.5226, 0.7011, 0.9487], ["Nd", 0.0429, 0.5029, 0.7919], ["Nd", 0.2528, 0.271, 0.8616], ["O", 0.4082, 0.5281, 0.7043], ["O", 0.3324, 0.1281, 0.9], ["O", 0.5553, 0.1434, 0.6999], ["Al", 0.1078, 0.7621, 0.7308], ["O", 0.9592, 0.0274, 0.7756], ["Al", 0.6937, 0.0629, 0.8805], ["O", 0.2493, 0.9186, 0.8552], ["O", 0.4515, 0.5048, 0.8656], ["O", 0.7937, 0.6291, 0.6404], ["Nd", 0.5469, 0.2179, 0.9232], ["O", 0.6606, 0.3339, 0.6351], ["Nd", 0.3988, 0.7256, 0.8842], ["O", 0.3767, 0.1774, 0.9602], ["Al", 0.8561, 0.4853, 0.7427], ["O", 0.1333, 0.5324, 0.8977], ["O", 0.1952, 0.7537, 0.699], ["O", 0.4665, 0.423, 0.7562], ["O", 0.0044, 0.8688, 0.6811], ["O", 0.8467, 0.4021, 0.6861], ["O", 0.9481, 0.0357, 0.7114], ["O", 0.4982, 0.9768, 0.6384], ["O", 0.4511, 0.9489, 0.7408], ["O", 0.5277, 0.5533, 0.9621], ["O", 0.8175, 0.664, 0.9544], ["Nd", 0.9859, 0.2162, 0.7443], ["Nd", 0.9862, 0.3187, 0.9262], ["Al", 0.3732, 0.7942, 0.7615], ["O", 0.6816, 0.3594, 0.7346], ["Nd", 0.4044, 0.5883, 0.8178], ["O", 0.8425, 0.4242, 0.9032], ["Nd", 0.842, 0.8598, 0.916], ["O", 0.4931, 0.4797, 0.6365], ["Al", 0.6533, 0.5136, 0.946], ["O", 0.8299, 0.8797, 0.8251], ["O", 0.2448, 0.1646, 0.7655], ["O", 0.8232, 0.1669, 0.9644], ["O", 0.5967, 0.4525, 0.9117], ["O", 0.888, 0.2644, 0.7911], ["O", 0.3887, 0.7859, 0.7977], ["O", 0.5475, 0.7797, 0.846], ["Al", 0.5093, 0.5812, 0.7356], ["Nd", 0.2218, 0.5544, 0.7203], ["O", 0.0958, 0.0841, 0.8391], ["O", 0.1894, 0.7039, 0.7557], ["Nd", 0.7236, 0.8487, 0.7788], ["O", 0.4295, 0.6759, 0.7509], ["O", 0.7819, 0.2183, 0.8608], ["O", 0.6776, 0.0128, 0.8037], ["O", 0.7513, 0.7024, 0.8747], ["Al", 0.6123, 0.5218, 0.8762], ["O", 0.9854, 0.4329, 0.7434], ["Nd", 0.1777, 0.1374, 0.9363], ["O", 0.3706, 0.7083, 0.9597], ["Nd", 0.4446, 0.1814, 0.7428], ["O", 0.1154, 0.3362, 0.7005], ["O", 0.7319, 0.1018, 0.7456], ["O", 0.1174, 0.8849, 0.795], ["Nd", 0.9189, 0.1318, 0.8277], ["O", 0.7852, 0.9693, 0.8768], ["O", 0.5759, 0.7372, 0.9143], ["Al", 0.6026, 0.0307, 0.7185], ["O", 0.9341, 0.64, 0.7227], ["O", 0.7979, 0.1261, 0.6372], ["O", 0.1113, 0.3562, 0.8443], ["O", 0.5046, 0.9977, 0.9601], ["O", 0.2652, 0.1265, 0.6997], ["Nd", 0.0226, 0.6417, 0.9227], ["O", 0.2965, 0.8423, 0.9126], ["Al", 0.3081, 0.3358, 0.7772], ["Nd", 0.323, 0.9874, 0.6675], ["O", 0.257, 0.6391, 0.8456], ["O", 0.6827, 0.7224, 0.7328], ["O", 0.1583, 0.3202, 0.6387], ["O", 0.6707, 0.8408, 0.6401], ["O", 0.0607, 0.8742, 0.9034], ["Al", 0.6477, 0.9797, 0.6521], ["O", 0.5845, 0.4116, 0.6838], ["O", 0.1846, 0.8255, 0.9625], ["O", 0.0141, 0.5032, 0.9589], ["O", 0.0244, 0.5045, 0.6375], ["O", 0.9733, 0.9797, 0.9583], ["Al", 0.2432, 0.9466, 0.8911], ["O", 0.1653, 0.817, 0.6379], ["O", 0.0929, 0.2139, 0.9019], ["O", 0.7025, 0.1036, 0.917], ["O", 0.659, 0.3716, 0.9613], ["O", 0.654, 0.9634, 0.6896], ["O", 0.516, 0.9751, 0.874], ["Al", 0.6744, 0.3299, 0.697], ["Nd", 0.3219, 0.3367, 0.6733], ["Al", 0.0864, 0.0024, 0.7064], ["O", 0.6214, 0.6367, 0.8008], ["Al", 0.7097, 0.1535, 0.7811], ["O", 0.9608, 0.5045, 0.8459], ["Nd", 0.03, 0.8583, 0.8366], ["Al", 0.8083, 0.3917, 0.8659], ["Nd", 0.7766, 0.8279, 0.6906], ["Nd", 0.4533, 0.9645, 0.8262], ["Al", 0.1073, 0.4998, 0.86]]}, "definitions": "The barrier for holes is the channel's valence edge less the insulator's, and that for electrons is the insulator's conduction edge less the channel's. By our own rule, the glass's valence edge passes over one filled level for every 20 anions, which in oxides usually puts it 0.2 to 0.7 eV under the highest, and with nitrogen can put it further. Its conduction edge passes over up to as many empty levels that are spread over fewer than ten atoms.", "run_times": ["r²SCAN and HSE06 on the channel's crystal in our DFT code (4 atoms): 11 s on 16 vCPUs (Intel Xeon).", "melt, quench and vibrations of the glass with PET-MAD, 6 runs (105 atoms): 1,451 to 5,442 s each on 4 vCPUs (AMD EPYC, Intel Xeon).", "r²SCAN relaxation of the glass in our DFT code, 6 runs (105 atoms): 212 to 627 s each on 16 vCPUs (AMD EPYC, Intel Xeon).", "levels of the glass in our DFT code, once with HSE06 and twice with dielectric-dependent PBE0, 6 runs (105 atoms): 181 to 451 s each on 16 vCPUs (AMD EPYC).", "melt and quench of the insulator on the channel with PET-MAD, 10 runs (287 atoms): 630 to 2,578 s each on 16 vCPUs (AMD EPYC, Intel Xeon).", "r²SCAN relaxation of the stack in our DFT code, 10 runs (377 atoms): 400 to 928 s each on 16 vCPUs (AMD EPYC, Intel Xeon)."]}